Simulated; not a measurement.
{"formula": "Na2C6O4Br2·4H2O", "space_group": "P-1", "property": "Seebeck coefficient against doping and temperature", "of": {"carriers": "electrons"}, "method": {"name": "Boltzmann equation at a constant relaxation time, on r²SCAN's bands with spin–orbit coupling and without rVV10", "program": "The DFT code and BoltzTraP2 26.3.1", "known_error": "In our only tests with gaps over 1 eV in r²SCAN, on three oxides and TiCoSb, whose gaps reach 2.2 eV, it fell short of all 14 measured coefficients, typically by a third. Our checks add no k-points between the lines that a note describes, so a value can occasionally be off by several times what they show, above all where many bands cross near an edge, as in a supercell."}, "notes": ["Each mass is that of one parabolic band with as many electrons and the same conductivity or Seebeck coefficient.", "While one sign of carrier conducts, the coefficient depends on how the relaxation time changes with energy, and not on its length. The second set of values has scattering in proportion to the density of states, which in doped crystals missed measurements by more, nearly always falling short, and sometimes had the wrong sign.", "The highest power factor is sought among the dopings of 10¹⁷ to 10²¹ per cm³ that give the coefficient the carriers' own sign, and leave the Fermi level within 0.5 eV of the gap.", "Doping only moves the Fermi level in the static crystal's bands, which is crude at 10²¹ per cm³. Phonon drag and polarons are left out, and whether the crystal can be so doped or so heated isn't calculated.", "The remaining notes are on the crystal's structure and ground state.", "The gap in r²SCAN+rVV10 is typically 20 to 30% too narrow, by our tests."], "caution": "Some of these results are doubtful; see the notes after them.", "structure": {"cell": {"a": 7.809, "b": 8.636, "c": 9.81, "alpha": 108.17, "beta": 111.77, "gamma": 93.84}, "sites": [["Na", "2i", 0.1468, 0.1491, 0.0014], ["Na", "2i", 0.3005, 0.0356, 0.6904], ["H", "2i", 0.0422, 0.8561, 0.3189], ["H", "2i", 0.0729, 0.0393, 0.342], ["H", "2i", 0.1769, 0.81, 0.905], ["H", "2i", 0.243, 0.8773, 0.0896], ["H", "2i", 0.3545, 0.8911, 0.3513], ["H", "2i", 0.3577, 0.0578, 0.3207], ["H", "2i", 0.4766, 0.289, 0.9861], ["H", "2i", 0.466, 0.8295, 0.9275], ["C", "2i", 0.2564, 0.518, 0.3601], ["C", "2i", 0.2488, 0.6587, 0.4747], ["C", "2i", 0.2667, 0.3627, 0.3753], ["C", "2i", 0.258, 0.3434, 0.524], ["C", "2i", 0.2539, 0.4859, 0.6399], ["C", "2i", 0.2557, 0.6434, 0.6292], ["O", "2i", 0.0193, 0.0649, 0.7242], ["O", "2i", 0.1446, 0.8729, 0.9897], ["O", "2i", 0.2378, 0.7984, 0.4634], ["O", "2i", 0.2789, 0.2364, 0.2771], ["O", "2i", 0.2537, 0.2012, 0.5295], ["O", "2i", 0.2594, 0.7746, 0.7331], ["O", "2i", 0.3945, 0.9497, 0.2946], ["O", "2i", 0.4365, 0.1768, 0.9782], ["Br", "2i", 0.2467, 0.5386, 0.1706], ["Br", "2i", 0.2425, 0.46, 0.8218]], "relaxed_in": "r²SCAN+rVV10", "starting_structure": "a measured one from the Crystallography Open Database"}, "values": {"net_doping_per_cm3": [1e+18, 1e+19, 1e+20, 1e+21], "seebeck_coefficient_microvolt_per_K": {"300 K": [-702, -503, -304, -98], "600 K": [-733, -535, -335, -127], "900 K": [-609, -544, -347, -138]}, "seebeck_coefficient_with_scattering_by_density_of_states_microvolt_per_K": {"300 K": [-683, -484, -285, -81], "600 K": [-722, -523, -324, -116], "900 K": [-488, -535, -339, -130]}, "seebeck_coefficient_by_axis_microvolt_per_K": {"best conducting": {"300 K": [-696, -498, -298, -89], "600 K": [-727, -529, -329, -120], "900 K": [-711, -541, -342, -132]}, "second": {"300 K": [-716, -517, -318, -116], "600 K": [-744, -546, -347, -139], "900 K": [-703, -554, -355, -146]}, "third": {"300 K": [-673, -475, -277, -97], "600 K": [-739, -541, -343, -144], "900 K": [748, -485, -358, -153]}}, "conductivity_over_relaxation_time_1e18_per_ohm_m_s": {"300 K": [0.0018, 0.018, 0.17, 1.3], "600 K": [0.00087, 0.0087, 0.085, 0.69], "900 K": [0.00061, 0.0056, 0.055, 0.45]}, "conductivity_over_relaxation_time_by_axis_1e18_per_ohm_m_s": {"best conducting": {"300 K": [0.0036, 0.036, 0.35, 2.5], "600 K": [0.0017, 0.017, 0.17, 1.3], "900 K": [0.0011, 0.011, 0.1, 0.85]}, "second": {"300 K": [0.0016, 0.016, 0.16, 1.3], "600 K": [0.00088, 0.0088, 0.087, 0.73], "900 K": [0.00061, 0.0059, 0.058, 0.5]}, "third": {"300 K": [8.4e-05, 0.00083, 0.0078, 0.048], "600 K": [3.9e-05, 0.00038, 0.0038, 0.03], "900 K": [0.00012, 0.00027, 0.0025, 0.022]}}, "undoped_seebeck_coefficient_microvolt_per_K": {"900 K": 820}, "undoped_seebeck_coefficient_with_scattering_by_density_of_states_microvolt_per_K": {"900 K": 893}, "undoped_seebeck_coefficient_by_axis_microvolt_per_K": {"best conducting": {"900 K": null}, "second": {"900 K": 510}, "third": {"900 K": -846}}, "undoped_conductivity_over_relaxation_time_1e18_per_ohm_m_s": {"900 K": 0.00058}, "undoped_conductivity_over_relaxation_time_by_axis_1e18_per_ohm_m_s": {"best conducting": {"900 K": null}, "second": {"900 K": 0.00022}, "third": {"900 K": 7.3e-05}}, "undoped_carriers_of_each_sign_per_cm3": {"900 K": 7.9e+16}, "fermi_level_above_the_conduction_band_bottom_eV": {"300 K": [-0.17, -0.11, -0.05, 0.02], "600 K": [-0.39, -0.27, -0.15, -0.02], "900 K": [-0.61, -0.43, -0.25, -0.06]}, "conductivity_mass_in_electron_masses": {"300 K": [16, 16, 16, 22], "600 K": [32, 32, 33, 41], "900 K": [50, 50, 51, 62]}, "seebeck_mass_in_electron_masses": {"300 K": [5.0, 5.0, 4.9, 3.5], "600 K": [3.2, 3.2, 3.1, 2.4], "900 K": [2.3, 2.3, 2.3, 1.8]}, "highest_power_factor_over_relaxation_time_1e10_W_per_m_K2_s": {"300 K": 2.1, "600 K": 1.4, "900 K": 1.0}, "doping_at_that_power_factor_per_cm3": {"300 K": 3e+20, "600 K": 4e+20, "900 K": 5e+20}, "seebeck_coefficient_at_that_power_factor_microvolt_per_K": {"300 K": -200, "600 K": -203, "900 K": -203}, "gap_of_these_bands_eV": 1.58}, "ground_state": {"method": "r²SCAN+rVV10", "program": "dft", "energy_above_hull_meV_per_atom": 187, "magnetic_order": "none"}, "notes_on_the_results": {"notes": ["The undoped crystal's own electrons and holes change the coefficient by 10 μV/K or more up to 10¹⁸ per cm³ at 900 K, and the second set's often at heavier doping and lower temperature too. Those values hang on the gap, and on giving electrons and holes the same relaxation time. r²SCAN usually makes a gap too narrow. HSE06 gives these bands a gap of 2.34 eV.", "The electrons are so heavy that they may hop rather than move in bands, which the calculation assumes.", "The bands have a gap of 1.58 eV, against a gap of 1.59 eV without spin–orbit coupling.", "Within 0.3 eV of their bottom, the conduction bands have minima at the zone-boundary point k = (0.5, −0.5, 0) (one valley) and at the zone-boundary point k = (0, 0.5, −0.5) (one valley, 0.08 eV higher). Here k is in the reciprocal axes of the conventional cell. Valleys with a barrier of under 15 meV between them count as one. Where two bands cross, the interpolation can make the crossing look like a valley.", "The sums count the calculated bands' states within 1.2 eV of the band edges, with BoltzTraP2's limit on the Fermi function's argument (fd._FD_XMAX) set to 60. For the second set, our script finds the mean squared velocity at each energy in bins of 0.005 meV, on up to eight randomly shifted k-meshes.", "BoltzTraP2 interpolated the bands from 1,796 k-points that symmetry leaves distinct, and misses further points near the edges by about 1 meV. The crystal's lattice planes lie up to 8.5 Å apart, so each k-point near a band edge was put on a line of 16 across the zone, at right angles to those planes. As a check, the sums were repeated with lines of half as many, and with a Fourier series that is smoother from one line to the next, each time with other random shifts. That changes the given tables of Seebeck coefficients and conductivities by 5% or less, with a coefficient's size taken as at least 86 μV/K and at most 500. Any that it changes by over 5%, or doesn't give, is null, as is an axis's coefficient wherever its conductivity is. So is any mass or power factor that rests on one, or itself changes by over 10%, or whose best doping isn't settled.", "The undoped values hang on the gap, and the coefficient above all on the assumption that electrons and holes have the same relaxation time. At 900 K they hold only for a perfect crystal, since a real one's defects can outnumber so few carriers. At 300 and 600 K so few carriers cross the gap that they aren't given.", "The values without an axis are for grains of all orientations side by side. In so low a symmetry the axes are the conductivity's principal ones, which are found anew at each doping and temperature. It can conduct under 5% as well along the third as it does at best, so the coefficient there is of little use.", "The remaining notes are on the crystal's structure and ground state.", "Its volume ends 6% smaller than in the measured structure from which it began. The calculation leaves out thermal and zero-point expansion."]}, "run_times": {"this_property": ["r²SCAN single point, 2 runs (52 atoms): 14 s (3×3×3 k-mesh) and 21 s (80 k-points) on 16 vCPUs (AMD EPYC).", "r²SCAN single point with band energies, 3 runs (52 atoms, 3×3×3 k-mesh): from 15 s (bands at 30 k-points) to 29 s (bands at 78 k-points) on 16 vCPUs (AMD EPYC), summing to 71 s.", "r²SCAN+SOC single point with band energies, 4 runs (52 atoms, 3×3×3 k-mesh): from 82 s (bands at 52 k-points) to 2.5 min (bands at 104 k-points) on 16 vCPUs (Intel Xeon), summing to 7.4 min.", "r²SCAN+SOC single point with band energies, 9 runs (52 atoms, 3×3×3 k-mesh): from 2.4 min (bands at 171 k-points) to 9.2 min (bands at 170 k-points) on 16 vCPUs (Intel Xeon), summing to 44 min.", "BoltzTraP2, band interpolation and Boltzmann transport, 3 runs (52 atoms, 8 bands): from 13 s (900 irreducible k-points) to 35 s (1,796 irreducible k-points) on 4 vCPUs (AMD EPYC), summing to 68 s.", "BoltzTraP2, band interpolation and search for valleys (52 atoms, 8 bands, 266 irreducible k-points): 4 s on 4 vCPUs (AMD EPYC).", "Together these used 14 vCPU-hours."]}}